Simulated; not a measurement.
{"formula": "BaCa2MgSe4", "space_group": "Cmcm", "property": "refractive index and optical absorption", "method": {"name": "r²SCAN+rVV10 by independent particles, moved to HSE06's gap, without excitons, local fields, phonons or spin–orbit coupling", "program": "dft", "known_error": "In our tests on 54 crystals with direct gaps over 1.2 eV, it missed the refractive index measured below the gap by 3% on average, while Abbe numbers were about a quarter too high, and absorption near the edge was often only half the measured."}, "notes": ["The onsets share the error of HSE06's gap. In our tests on 150 semiconductors to which it gave 1 to 4 eV, HSE06 missed the measured gap by 0.3 eV on average, and was up to about 1 eV too narrow in ionic ones.", "Coordinates of k are in the reciprocal axes of the conventional cell.", "The remaining notes are on the crystal's structure and ground state.", "The gap in r²SCAN+rVV10 is typically 20 to 30% too narrow, by our tests."], "caution": "Some of these results are doubtful; see the notes after them.", "values": {"refractive_index_at_long_wavelengths": 2.23, "electronic_permittivity": 4.98, "refractive_index_at_589_nm": 2.34, "refractive_index_at_589_nm_by_polarisation": {"along a": 2.35, "along b": 2.35, "along c": 2.33}, "birefringence_at_long_wavelengths": 0.024, "birefringence_at_589_nm": 0.023, "abbe_number": 15, "onset_of_direct_absorption_at_1_per_μm_eV": 3.36, "onset_above_band_gap_eV": 0.62, "onset_of_direct_absorption_at_10_per_μm_eV": 4.31, "direct_absorption_at_589_nm_per_μm": 0, "efficiency_of_an_ideal_solar_cell_0.5_μm_thick_by_direct_absorption_percent": 2.4}, "structure": {"cell": {"a": 4.264, "b": 14.36, "c": 14.544}, "sites": [["Ba", "4c", 0, 0.1194, 0.25], ["Ca", "8f", 0, 0.3714, 0.0494], ["Mg", "4c", 0, 0.8474, 0.25], ["Se", "4a", 0, 0, 0], ["Se", "4c", 0, 0.4451, 0.25], ["Se", "8f", 0, 0.2627, 0.6169]], "relaxed_in": "r²SCAN+rVV10", "starting_structure": "a calculated one from the Alexandria database"}, "ground_state": {"method": "r²SCAN+rVV10", "program": "dft", "energy_above_hull_meV_per_atom": 48, "magnetic_order": "none"}, "notes_on_the_results": {"notes": ["Every transition is moved up by 0.46 eV, which makes the least direct gap 3.00 eV, as in HSE06. The band gap in HSE06 is 2.75 eV, and without phonons nothing is absorbed between the two.", "The transition across r²SCAN+rVV10's least direct gap, at the zone-boundary point k = (0, 1, 0), is weak: its Kane energy 2|p|²/m is 0.54 eV, as a mean over polarisations (0.00 along a, 0.00 along b and 1.6 along c). The first transition at that point whose mean Kane energy is 1 eV or more lies 0.75 eV higher.", "Direct absorption that is under 1 per μm, but can still matter in a thick piece, begins at the least direct gap of 3.00 eV.", "Some polarisation reaches 1 per μm at 3.01 eV, and at 3.51 eV all of them do, a spread of 0.50 eV. By axis, it is first reached at 3.51 eV along a, 3.44 eV along b and 3.01 eV along c. In between, the strongest absorption falls back to 1.7 per μm, at 3.44 eV.", "Up to 10 eV, the mean ε₂, smoothed by 0.1 eV, has a peak of 9.1 at 6.2 eV.", "Sunlight (AM1.5G) offers 3.6 mA/cm² above the band gap of 2.75 eV, of which a film 500 nm thick on a mirror, with no reflection at its front, absorbs 1.1 by direct transitions. With only the radiative loss of a perfect absorber with that gap, a film's efficiency would be 2.4%.", "Spin–orbit coupling, which is left out, narrows the band gap by 0.07 eV, and may move the onsets by as much."]}, "run_times": {"this_property": ["HSE06 single point with band energies (16 atoms, 24 k-points, bands at 2 k-points): 43 s on 16 vCPUs (AMD EPYC).", "r²SCAN+rVV10 single point with independent-particle optics, 2 runs (16 atoms, 48 k-points): 53 s (1 k-point for the optics, 64 empty bands) and 15 min (110 empty bands, k·p interpolation between the k-points) on 4 vCPUs (AMD EPYC).", "Together these used 75 vCPU-minutes."]}}